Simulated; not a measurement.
{"title": "Selective deposition: the packing of a layer of Hacac [acetylacetone (enol)] on Cu₂O(100) with 5.6 bridging OH per nm² (a model of copper's native oxide)", "series": [{"series": "Selective deposition: a layer of Hacac [acetylacetone (enol)] on each surface", "what_changes": "the surface"}, {"series": "Selective deposition: a layer of each inhibitor on Cu₂O(100) with 5.6 bridging OH per nm² (a model of copper's native oxide)", "what_changes": "the inhibitor"}], "layer": "a layer of C₅H₇O₂ from Hacac, held by O–Cu bonds, in place of some of the face's OH", "equation": "Hacac + OH* → C₅H₇O₂* + H₂O", "notation": "A star marks what is bound to the surface.", "method": {"slab": "The slab was cut from the bulk crystal, with 4 planes of Cu, and an H on each outer O of both sides, so that every Cu is Cu(I) with two bonds. The whole slab was relaxed, and its lower half then held. Three anneals of 1.5 ps from 550 K in r²SCAN+rVV10 found no lower form. For this record DFT relaxed all but the 56 held atoms of the slab's 120 (Cu₆₄H₁₆O₄₀), in a periodic cell of 11.96 by 11.96 Å at 90° (1.43 nm²) that is 30 Å high.", "dft": "Plane-wave PAW DFT in our DFT code, with a cutoff of 540 eV (around which the plane waves fade out), the Γ point alone, Gaussian smearing of 0.01 eV and a dipole correction. Each gas is one molecule in a box, at the same cutoff. Structures were converged on r²SCAN+rVV10's own forces, nearly always to 0.04 eV/Å, and to 0.1 unless a doubt says otherwise, by our optimiser, in which a learned potential only chooses the next point. Each energy is then a single point with a search for lower electronic states, magnetic ones included. The values in HSE06-D3(BJ), optB88-vdW and rev-vdW-DF2 are such single points on r²SCAN+rVV10's structures, and not those methods' own minima or saddles. VASP 6.6.1 repeated r²SCAN+rVV10's single points, with its own PAW datasets and a cutoff of 600 eV.", "form": "Its form is the product of a first reaction on the clean face: condensation of its O–H with the face's O–H group. Our rule on r²SCAN+rVV10's rates picked it as the likeliest to last, of the forms that were calculated.", "search": "Molecules were added one at a time, from 405 starts in all, which the potential PET-MAD (PET-MAD-S 1.6, learned from r²SCAN without spin), with D3(BJ) added, relaxed and ranked. In that search each took the lowest site that was left, and the earlier ones kept theirs, though DFT may have preferred other sites at each coverage. The best were also annealed from 450 K with a second learned potential. At each listed coverage DFT took a few steps from the best few of each search, and relaxed the lowest. A lower packing may exist."}, "known_errors": ["This method's transition states missed our check against measurements: r²SCAN+rVV10 put 18 of 19, mostly of small molecules on silicon and metals, lower against the gas than experiments do, and was off by 0.38 eV on average (76% of their mean size, or 3.7 decades in a rate at 250 °C), and rev-vdW-DF2 by 0.30 eV (59%). A second check judged r²SCAN+rVV10's mean errors by pass marks that we fixed beforehand. Its measurements are mostly of small molecules, and its desorptions mostly of weakly bound ones, near 200 K. The 55 free-energy barriers to desorption from metals were 22% off, mostly too high, which passes, but is no better than guessing one value for all (rev-vdW-DF2 was 30% off, mostly too low, and misses). Without Au and Ag r²SCAN+rVV10's error is 32%, which would miss. The 31 on bare oxides and graphite were 18% off, which passes (rev-vdW-DF2 was 29% off, and misses). The 20 prefactors of desorption were 1.5 decades off, mostly too high, which only just passes, but is no better than guessing one value for all. The 16 free-energy barriers to a first reaction on metals were 26% off, mostly too low, which misses (rev-vdW-DF2 was 26% off, mostly too low, and misses). The 14 free-energy barriers to a layer's decomposition on metals were 51% off, mostly too high, which misses, and is no better than guessing one value for all (rev-vdW-DF2 was 50% off, and misses). The worst was four times too high, in a perfect layer that left its fragments no free site, and 3 more layers gave no value. The 10 chances that a precursor reacts at a collision were 4.2 decades off, too high in 8, which misses, and is no better than guessing one value for all (rev-vdW-DF2 was 4.0 decades off, too high in 8, and misses). About half of those references are our estimates from the dose that saturates a face, whereas the calculation is for its best site. The 12 chances that H₂ or CH₄ reacts at a collision with a metal were 1.6 decades off, too high in 12, which passes (rev-vdW-DF2 was 1.0 decades off, too high in 10, and passes). The 43 full layers' densities were 27% off, which misses. On metals the outcome was right for 42 of 43 molecules that react on heating, and 18 of 27 that leave whole, which misses. Another 5 of its slowest cases hadn't ended. No rate was checked for a precursor of Mo, Ru or Hf, on a native oxide, or for any precursor on a layer.", "Of 30 random early layers that were searched again, twice as hard and from another seed, 28 (nine on conductors) were compared in r²SCAN+rVV10, as the other two had since been given another form. The full layer's count changed in 10 (36%), by one molecule in seven and by two in three, so its density is rough. At the same coverage the mean energy of adding moved by 0.05 eV on average (4% of its mean size), either way. The first molecule's moved by over 0.1 eV in five, and by 0.69 eV (32%) at most.", "A real native oxide is disordered, can have Cu(II) at its top, and has the metal beneath it. This slab has none of those, and no Cu that lacks a bond.", "Every molecule takes one form, that of the first on the clean face, and counts only if it lies about as close to the face as that. Later reactions, such as further bonds to the face or cross-links, are left out, as are the barriers to adding each molecule. The cell holds a whole number of molecules, so the density comes in steps of 0.70 per nm². A real layer has disorder and gaps that so small a cell can't show.", "Energies are electronic ones, extrapolated to no smearing, with no zero-point, thermal or entropy terms and no spin–orbit coupling. They hold for this slab and coverage, and the slab's size wasn't varied for this case.", "These are calculated steps on ideal slabs, and no forecast of whether or where a film grows, even where the methods agree. A rule that we built on such steps called 22 of 50 published cases of selective deposition rightly (44%), where always saying “no selectivity” gets 25."], "coverages": {"about": "An energy of adding is the equation's, for each molecule that was added since the row before, and is negative where that is favourable. Heights are those of each molecule's top atom above the clean face's four highest heavy atoms. The hidden share and the widest opening (a circle's diameter) are of the molecules' van der Waals spheres, seen from straight above. The spacing is the mean distance to the nearest molecule's foot. Charges are Bader's, for each molecule's largest fragment. All but the energies are r²SCAN+rVV10's.", "in_order": [{"molecules": 0, "per_nm2": 0.0, "protons_on_the_face": {"O–H": 8}, "dipole_e_Å": 0.01, "levels_from_the_vacuum_eV": {"highest_filled": -4.16, "lowest_empty": -3.01}}, {"molecules": 1, "per_nm2": 0.7, "energy_of_adding_eV": {"r²SCAN+rVV10": -0.29, "rev-vdW-DF2": -0.12, "optB88-vdW": -0.29, "HSE06-D3(BJ)": -0.29, "r²SCAN+rVV10 in VASP": -0.3}, "bonds_to_the_face": {"O–Cu": {"for_each_molecule": 3.0, "mean_Å": 2.0}}, "hydrogen_bonds": {"the face's O–H to its O": {"for_each_molecule": 1.0, "mean_Å": 1.85}}, "heights_Å": [3.6], "spacing_Å": 12.0, "hidden_share": 0.22, "widest_opening_Å": 9.3, "charge_e": -0.73, "protons_on_the_face": {"O–H": 7}, "dipole_e_Å": 0.26, "levels_from_the_vacuum_eV": {"highest_filled": -3.83, "lowest_empty": -2.71}}, {"molecules": 2, "per_nm2": 1.4, "bonds_to_the_face": {"O–Cu": {"for_each_molecule": 3.0, "mean_Å": 2.0}}, "hydrogen_bonds": {"the face's O–H to its O": {"for_each_molecule": 1.0, "mean_Å": 1.82}}, "heights_Å": [3.6, 3.8], "spacing_Å": 4.3, "hidden_share": 0.43, "widest_opening_Å": 5.9, "charge_e": -0.74, "protons_on_the_face": {"O–H": 6}, "dipole_e_Å": 0.46, "levels_from_the_vacuum_eV": {"highest_filled": -3.57, "lowest_empty": -2.48}}, {"molecules": 3, "per_nm2": 2.1, "bonds_to_the_face": {"O–Cu": {"for_each_molecule": 3.0, "mean_Å": 2.0}}, "hydrogen_bonds": {"the face's O–H to its O": {"for_each_molecule": 1.0, "mean_Å": 1.79}}, "heights_Å": [3.6, 3.8, 3.8], "spacing_Å": 4.2, "hidden_share": 0.64, "widest_opening_Å": 3.9, "charge_e": -0.75, "protons_on_the_face": {"O–H": 5}, "dipole_e_Å": 0.69, "levels_from_the_vacuum_eV": {"highest_filled": -3.28, "lowest_empty": -2.22}}, {"molecules": 4, "per_nm2": 2.8, "is": "the full layer", "bonds_to_the_face": {"O–Cu": {"for_each_molecule": 3.0, "mean_Å": 2.0}}, "hydrogen_bonds": {"the face's O–H to its O": {"for_each_molecule": 1.0, "mean_Å": 1.8}}, "heights_Å": [4.1, 4.1, 4.2, 4.2], "spacing_Å": 4.2, "hidden_share": 0.83, "widest_opening_Å": 1.3, "charge_e": -0.74, "protons_on_the_face": {"O–H": 4}, "dipole_e_Å": 0.93, "levels_from_the_vacuum_eV": {"highest_filled": -2.98, "lowest_empty": -1.91}}, {"molecules": 5, "per_nm2": 3.5, "is": "one more than the full layer", "bonds_to_the_face": {"O–Cu": {"for_each_molecule": 2.8, "mean_Å": 1.99}}, "hydrogen_bonds": {"the face's O–H to its O": {"for_each_molecule": 0.6, "mean_Å": 1.74}}, "heights_Å": [3.9, 4.1, 4.1, 4.3, 4.5], "spacing_Å": 3.9, "hidden_share": 0.92, "widest_opening_Å": 1.4, "charge_e": -0.74, "protons_on_the_face": {"O–H": 3}, "dipole_e_Å": 0.91, "levels_from_the_vacuum_eV": {"highest_filled": -3.01, "lowest_empty": -1.96}}]}, "full_layer": {"criterion": "By our own criterion the layer is full once further molecules would each gain over 0.5 eV less than the first, on average. That is the least limit that we use.", "molecules": 4, "per_nm2": 2.8, "count_by_each_method_among_the_listed_coverages": {"r²SCAN+rVV10": 4, "rev-vdW-DF2": 4, "optB88-vdW": 4, "HSE06-D3(BJ)": 4}}, "values": [{"quantity": "the energy of adding the first molecule", "eV": {"r²SCAN+rVV10": -0.29, "rev-vdW-DF2": -0.12, "optB88-vdW": -0.29, "HSE06-D3(BJ)": -0.29, "r²SCAN+rVV10 in VASP": -0.3}, "agreement": "The slab's 4 methods with dispersion agree on the sign, and span 0.17 eV, or 59% of r²SCAN+rVV10's value."}, {"quantity": "the mean energy of adding a molecule, up to the full layer", "eV": {"r²SCAN+rVV10": -0.35, "rev-vdW-DF2": -0.2, "optB88-vdW": -0.4, "HSE06-D3(BJ)": -0.39, "r²SCAN+rVV10 in VASP": -0.36}, "agreement": "The slab's 4 methods with dispersion agree on the sign, and span 0.20 eV, or 57% of r²SCAN+rVV10's value."}], "structure": {"about": "The full layer as r²SCAN+rVV10 relaxed it, in Å, without the hydrogens on carbon. The vacuum lies along +z.", "cell_in_the_plane": [[11.96, 0.0], [0.0, 11.96]], "molecules": ["C 5.34 11.85 18.26; C 5.63 10.94 17.09; O 5.56 11.45 15.94; C 5.94 9.58 17.34; C 6.14 8.59 16.39; C 6.44 7.19 16.79; O 6.09 8.81 15.11", "C 2.38 8.92 18.22; C 2.68 8.00 17.06; O 2.63 8.50 15.91; C 2.96 6.64 17.33; C 3.15 5.64 16.39; C 3.43 4.23 16.81; O 3.11 5.83 15.10", "C 8.35 2.95 18.21; C 8.65 2.03 17.06; O 8.60 2.52 15.91; C 8.94 0.67 17.33; C 9.13 -0.34 16.40; C 9.42 -1.74 16.82; O 9.08 -0.15 15.11", "C -0.63 5.84 18.28; C -0.35 4.94 17.10; O -0.40 5.47 15.96; C -0.06 3.58 17.34; C 0.14 2.60 16.39; C 0.44 1.19 16.78; O 0.11 2.82 15.10"], "atoms_of_the_face_that_they_are_bonded_to": "Cu 3.00 7.40 14.03; Cu 5.97 10.39 14.05; Cu 8.98 1.42 14.03; Cu -0.01 4.40 14.06; Cu 3.07 4.51 13.78; Cu 6.06 7.49 13.77; Cu 9.05 10.49 13.79; Cu 0.07 1.51 13.76"}, "run_times": ["search for a layer's packing with the learned potential PET-MAD and D3(BJ), 6 runs (134 to 204 atoms): 431 to 982 s each on 32 vCPUs (AMD EPYC).", "r²SCAN+rVV10 relaxation in our DFT code, with the learned potential PET-MAD choosing the steps, 3 runs (120 to 156 atoms): 26 to 234 s each on 16 vCPUs (AMD EPYC).", "r²SCAN+rVV10 single point in our DFT code, with a search for lower electronic states, 8 runs (120 to 180 atoms): 176 to 421 s each on 16 vCPUs (AMD EPYC, Intel Xeon).", "anneals by molecular dynamics, and relaxations with a learned potential, and not DFT, 5 runs (132 to 180 atoms): 47 to 118 s each on one shared H100.", "r²SCAN+rVV10 start of a relaxation in our DFT code, with the learned potential PET-MAD choosing the steps, 25 runs (132 to 180 atoms): 77 to 256 s each on 16 vCPUs (AMD EPYC, Intel Xeon).", "r²SCAN+rVV10 relaxation of a molecule in our DFT code, with the learned potential PET-MAD choosing the steps, 2 runs (3 to 15 atoms): 24 to 35 s each on 8 vCPUs (AMD EPYC).", "r²SCAN+rVV10 single point of a molecule in our DFT code, with a search for lower electronic states, 2 runs (3 to 15 atoms): 24 to 32 s each on 8 vCPUs (AMD EPYC).", "search for a layer's weakest molecule with the learned potential PET-MAD and D3(BJ) (176 atoms): 99 s on 16 vCPUs (AMD EPYC).", "rev-vdW-DF2 single point in our DFT code, with a search for lower electronic states, 6 runs (120 to 180 atoms): 98 to 181 s each on 16 vCPUs (AMD EPYC, Intel Xeon).", "optB88-vdW single point in our DFT code, with a search for lower electronic states, 6 runs (120 to 180 atoms): 64 to 130 s each on 16 vCPUs (AMD EPYC).", "HSE06-D3(BJ) single point in our DFT code, with a search for lower electronic states (120 atoms): 25 s on one H100.", "HSE06-D3(BJ) single point in our DFT code, with a search for lower electronic states, 5 runs (132 to 180 atoms): 23 to 28 s each on one H200.", "rev-vdW-DF2 single point of a molecule in our DFT code, with a search for lower electronic states, 2 runs (3 to 15 atoms): 9 to 20 s each on 8 vCPUs (AMD EPYC).", "optB88-vdW single point of a molecule in our DFT code, with a search for lower electronic states, 2 runs (3 to 15 atoms): 8 to 18 s each on 8 vCPUs (AMD EPYC).", "HSE06-D3(BJ) single point of a molecule in our DFT code, with a search for lower electronic states, 2 runs (3 to 15 atoms): 23 to 26 s each on 8 vCPUs (AMD EPYC, Intel Xeon)."]}